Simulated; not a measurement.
{"formula": "Al3Te3I", "space_group": "Pnma", "property": "refractive index and optical absorption", "method": {"name": "r²SCAN+rVV10 by independent particles, moved to HSE06's gap, without excitons, local fields, phonons or spin–orbit coupling", "program": "dft", "known_error": "In our tests on 54 crystals with direct gaps over 1.2 eV, it missed the refractive index measured below the gap by 3% on average, while Abbe numbers were about a quarter too high, and absorption near the edge was often only half the measured."}, "notes": ["Local fields would lower the index and the absorption most for light polarised perpendicular to its chains. If p, d or f levels of Te and I form a band edge, spin–orbit coupling mixes them, which can shrink the spread between polarisations.", "The onsets share the error of HSE06's gap. In our tests on 150 semiconductors to which it gave 1 to 4 eV, HSE06 missed the measured gap by 0.3 eV on average, and was up to about 1 eV too narrow in ionic ones.", "The remaining notes are on the crystal's structure and ground state.", "The gap in r²SCAN+rVV10 is typically 20 to 30% too narrow, by our tests."], "structure": {"cell": {"a": 11.303, "b": 4.107, "c": 19.886}, "sites": [["Al", "4c", 0.0481, 0.25, 0.1008], ["Al", "4c", 0.1651, 0.25, 0.6324], ["Al", "4c", 0.169, 0.25, 0.9924], ["Te", "4c", 0.0923, 0.25, 0.8657], ["Te", "4c", 0.177, 0.25, 0.4996], ["Te", "4c", 0.2258, 0.25, 0.1904], ["I", "4c", 0.4521, 0.25, 0.8313]], "relaxed_in": "r²SCAN+rVV10", "starting_structure": "a measured one from the Crystallography Open Database"}, "values": {"refractive_index_at_long_wavelengths": 2.56, "electronic_permittivity": 6.56, "refractive_index_at_589_nm": 2.78, "refractive_index_at_589_nm_by_polarisation": {"along a": 2.8, "along b": 2.82, "along c": 2.72}, "birefringence_at_long_wavelengths": 0.075, "birefringence_at_589_nm": 0.095, "abbe_number": null, "onset_of_direct_absorption_at_1_per_μm_eV": 2.66, "onset_above_band_gap_eV": 0.11, "onset_of_direct_absorption_at_10_per_μm_eV": 3.37, "direct_absorption_at_589_nm_per_μm": 0, "efficiency_of_an_ideal_solar_cell_0.5_μm_thick_by_direct_absorption_percent": 9.1}, "ground_state": {"method": "r²SCAN+rVV10", "program": "dft", "energy_above_hull_meV_per_atom": 0, "magnetic_order": "none"}, "notes_on_the_results": {"notes": ["Every transition is moved up by 0.36 eV, which makes the least direct gap 2.55 eV, as in HSE06. That is also its band gap, to within 0.02 eV.", "The transition across r²SCAN+rVV10's least direct gap, at Γ, is allowed: its Kane energy 2|p|²/m is 1.26 eV, as a mean over polarisations (3.8 along a, 0.00 along b and 0.00 along c).", "Some polarisation reaches 1 per μm at 2.56 eV, and at 2.97 eV all of them do, a spread of 0.41 eV. By axis, it is first reached at 2.56 eV along a, 2.97 eV along b and 2.95 eV along c.", "Up to 10 eV, the mean ε₂, smoothed by 0.1 eV, has a peak of 15 at 5.5 eV.", "The mean index rises by 0.2279 from 656 to 486 nm, for an Abbe number of 7.8, which doesn't count, since the crystal absorbs at or near those wavelengths.", "Sunlight (AM1.5G) offers 5.7 mA/cm² above the band gap of 2.54 eV, of which a film 500 nm thick on a mirror, with no reflection at its front, absorbs 4.4. With only the radiative loss of a perfect absorber with that gap, a film's efficiency would be 9.1%."]}, "run_times": {"this_property": ["HSE06 single point with band energies (28 atoms, 6 k-points, bands at 8 k-points): 37 s on 32 vCPUs (AMD EPYC).", "r²SCAN+rVV10 single point with independent-particle optics (28 atoms, 20 k-points, 10-point k-mesh for the optics, 306 bands, k·p interpolation between the k-points): 48 s on 16 vCPUs (AMD EPYC).", "r²SCAN+rVV10 single point with independent-particle optics (28 atoms, 20 k-points, 1 k-point for the optics, 55 empty bands): 33 s on 16 vCPUs (AMD EPYC).", "Together these used 41 vCPU-minutes."]}}